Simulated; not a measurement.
{"material": "amorphous As₂₃Ge₅Se₇₂", "nominal_atomic_percent": {"As": 23.0, "Ge": 5.0, "Se": 72.0}, "how_its_cells_were_made": "A learned potential (a NEP) cooled 6 melts of about 100 atoms (starting temperature 1200 K) at 0.7 K/ps, under 0.3 GPa, and another, PET-MAD, annealed them. VASP, in r²SCAN+rVV10 without spin, then relaxed each glass's atoms and volume at 0 K. The melts were cooled under a load, which was chosen to bring six trial glasses near their measured densities. So fast a quench leaves more disorder than a real glass has, and the composition may really crystallise or unmix.", "cell": "Number 2 of 6. One cell's values scatter about the glass's.", "atoms_in_the_cell": {"As": 24, "Ge": 5, "Se": 74}, "structure": {"method": "A learned potential's quench, last relaxed in r²SCAN+rVV10 by our DFT code.", "cubic_cell_side_angstrom": 14.491, "positions_angstrom": {"As": [[11.97, 10.37, 9.67], [8.1, 1.11, 9.79], [3.17, 6.11, 13.32], [0.92, 11.86, 4.77], [6.39, 1.67, 0.29], [7.39, 5.47, 7.47], [6.39, 6.31, 0.51], [7.41, 9.66, 0.5], [5.25, 6.19, 10.62], [9.06, 6.47, 12.45], [1.91, 4.07, 2.54], [4.77, 10.35, 3.1], [11.54, 1.81, 2.05], [14.18, 9.8, 11.61], [2.29, 1.13, 10.89], [4.42, 9.42, 10.41], [5.41, 8.22, 5.82], [5.9, 2.08, 6.86], [12.24, 0.51, 5.54], [13.71, 3.54, 8.15], [1.34, 5.57, 9.46], [8.13, 2.18, 3.39], [7.28, 11.23, 6.34], [14.25, 0.56, 13.83]], "Ge": [[10.84, 13.43, 10.96], [0.66, 8.87, 2.46], [0.92, 14.44, 7.39], [14.48, 7.53, 13.78], [4.75, 2.13, 3.34]], "Se": [[6.34, 11.49, 1.62], [8.03, 7.86, 10.7], [1.22, 6.55, 7.19], [1.27, 11.04, 1.65], [8.48, 13.38, 10.6], [2.17, 9.85, 5.42], [7.23, 5.08, 13.09], [0.56, 14.35, 9.74], [6.12, 0.09, 12.98], [11.13, 6.0, 5.08], [5.14, 11.44, 5.25], [13.13, 3.42, 1.19], [13.35, 9.14, 8.13], [3.19, 14.11, 6.78], [0.19, 8.73, 4.78], [2.61, 10.99, 9.94], [3.62, 4.62, 11.5], [9.56, 10.4, 3.24], [4.61, 12.35, 10.57], [14.09, 4.29, 3.18], [0.7, 8.87, 9.6], [12.76, 7.9, 12.18], [7.62, 8.85, 6.54], [13.57, 11.94, 1.49], [11.96, 0.99, 11.25], [1.94, 3.41, 8.72], [6.22, 4.41, 9.32], [12.01, 12.7, 9.01], [13.91, 13.97, 2.63], [11.1, 1.11, 7.6], [9.93, 9.96, 8.51], [14.41, 1.53, 5.88], [4.41, 4.92, 0.53], [11.67, 9.73, 4.09], [5.9, 8.27, 3.43], [8.01, 3.26, 6.72], [5.61, 8.35, 13.97], [6.75, 0.14, 8.02], [6.11, 0.75, 4.79], [9.13, 5.95, 3.78], [1.61, 9.03, 12.91], [13.27, 8.12, 1.26], [11.1, 8.22, 5.81], [14.39, 12.35, 6.9], [11.41, 2.46, 4.36], [6.25, 1.75, 11.33], [9.95, 4.84, 10.92], [14.1, 5.13, 6.25], [11.25, 12.08, 12.87], [10.71, 1.97, 13.05], [7.97, 0.44, 1.69], [1.12, 0.53, 1.39], [4.14, 7.53, 8.88], [8.96, 12.03, 4.77], [0.85, 2.24, 12.5], [2.86, 2.92, 4.48], [9.69, 10.38, 12.28], [9.92, 7.74, 9.26], [2.65, 7.71, 1.91], [10.01, 5.54, 1.67], [5.94, 10.83, 9.19], [7.67, 11.18, 13.15], [11.18, 3.45, 7.66], [0.94, 5.34, 13.84], [13.44, 5.3, 9.74], [2.82, 13.81, 12.52], [2.67, 6.1, 3.62], [2.57, 13.62, 4.57], [4.34, 0.91, 1.34], [6.39, 3.77, 2.85], [9.53, 3.23, 1.38], [11.48, 4.1, 12.54], [0.63, 13.04, 12.83], [5.72, 5.81, 5.8]]}}, "density": {"method": "The volume that VASP's r²SCAN+rVV10 gave after the learned potential's quench.", "known_error": "It was about 4% under the measured density in 32 chalcogenide glasses and films.", "g_per_cm3": 4.37}, "thermal_conductivity": {"method": "Calculated by the harmonic theory of Allen and Feldman, in r²SCAN+rVV10 without spin, by our plane-wave PAW DFT code. That relaxed the cell's atoms again at its volume, to 0.003 eV/Å, and found its force constants by perturbation theory, at 300 eV and Γ. They were interpolated to 4×4×4 wavevectors, with the long-ranged forces of the Born charges. A mode's diffusivity sums its couplings to the others by the heat flux, and we gave that sum's delta function a Gaussian's standard deviation of 0.36 meV, which is four spacings of the lower half of the modes. The modes have Bose–Einstein statistics, and the structure is frozen at every temperature. Anharmonicity, the long free paths of sound waves, any electrons' heat and a film's interfaces are left out.", "known_error": "It usually reads low, and it failed its check on changes. For about 35 chalcogenide glasses and films at room temperature, it gave a median of about 0.75 of the measured value, and 0.6 to 1.15 for eight in ten. Most bulk selenides read about 0.7, as did Ge₂Sb₂Te₅, the best-measured film, while one laboratory's films and two Te-rich glasses mostly read high. It followed the changes among bulk Ge–Ga–Se glasses, but among like tellurides it did worse than assuming none. Other temperatures are unchecked, and many such glasses soften or crystallise below 600 K.", "at_300_k_w_per_m_k": 0.142, "along_x_y_and_z_at_300_k_w_per_m_k": [0.134, 0.128, 0.163], "by_temperature_w_per_m_k": {"100 K": 0.128, "150 K": 0.135, "200 K": 0.139, "250 K": 0.141, "300 K": 0.142, "400 K": 0.143, "500 K": 0.143, "600 K": 0.143}}, "dielectric_response": {"method": "Perturbation theory in r²SCAN+rVV10 by our DFT code, on one shifted k-point, with the ions' part from the harmonic modes at Γ. One soft mode can dominate that part in a cell.", "known_error": "These weren't checked against measurements, and defect levels in a quenched cell's gap can inflate them. In 99 chalcogenide cells the electronic constant was a median 6% above that of a method in VASP, and the static one 9%.", "electronic_dielectric_constant": 7.98, "static_dielectric_constant": 11.6, "mean_born_charges_e": {"As": 1.85, "Ge": 2.5, "Se": -0.77}}, "run_times": ["r²SCAN+rVV10 relaxation, perturbation theory with a field and Allen–Feldman sums in our DFT code (103 atoms): 1,171 s on 16 vCPUs (AMD EPYC)."]}